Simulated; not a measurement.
{"formula": "CaBiSc2O6", "space_group": "R3", "property": "electric field gradients and quadrupole couplings", "method": {"name": "r²SCAN", "program": "dft", "known_error": "In our tests on 74 crystals, none a known magnet or with a U, 83 quadrupole couplings lay typically 10% from the measured ones, but small ones can be far off, and in four salts with nearly degenerate d orbitals Fe's Mössbauer splittings were mostly 1.6 to 3 times too large."}, "notes": ["The gradients are for atoms at rest. Vzz is the tensor's principal value of largest size. A coupling is the size of eQVzz/h, for the isotope's tabulated quadrupole moment Q (Stone, IAEA, INDC(NDS)-0833, 2021, and for Bi arXiv:2503.19488). A site's number counts its element's sites in the structure's order. The gradients are calculated with harder PAW data than usual, which can change the gradients at elements other than Bi by about a tenth.", "Spin–orbit coupling is left out, which can move the gradients at and beside Bi. In our tests it moved some heavy elements' by next to nothing, and Bi's in Bi₂Se₃ by over half.", "The gradients are those of the magnetic state, whose order, uneven filling of the orbitals or slight distortion can give a site a gradient or an asymmetry that the structure's symmetry forbids. Where it makes a site's atoms differ, the largest is given. An NQR line leaves out the hyperfine field of that order, which would split it.", "The remaining notes are on the crystal's structure and ground state.", "r²SCAN can choose the wrong magnetic order, or give one to a crystal that really has none."], "caution": "The crystal's structure or ground state is in some doubt; see the notes after the results.", "values": {"sites": {"Ca": {"Vzz_1e21_V_per_m2": 2.55, "asymmetry": 0.0, "isotope": "43Ca", "quadrupole_coupling_size_MHz": 2.52, "highest_NQR_line_MHz": 0.54}, "Bi": {"Vzz_1e21_V_per_m2": -5.0, "asymmetry": 0.0, "Vzz_axis": "along c", "isotope": "209Bi", "quadrupole_coupling_size_MHz": 51.0, "highest_NQR_line_MHz": 8.5}, "Sc1": {"Vzz_1e21_V_per_m2": 0.58, "asymmetry": 0.0, "isotope": "45Sc", "quadrupole_coupling_size_MHz": 3.11, "highest_NQR_line_MHz": 0.666}, "Sc2": {"Vzz_1e21_V_per_m2": 2.26, "asymmetry": 0.0, "isotope": "45Sc", "quadrupole_coupling_size_MHz": 12.0, "highest_NQR_line_MHz": 2.57}, "O1": {"Vzz_1e21_V_per_m2": 7.12, "asymmetry": 0.15, "isotope": "17O", "quadrupole_coupling_size_MHz": 4.41, "highest_NQR_line_MHz": 1.32}, "O2": {"Vzz_1e21_V_per_m2": 5.46, "asymmetry": 0.29, "isotope": "17O", "quadrupole_coupling_size_MHz": 3.38, "highest_NQR_line_MHz": 0.997}}}, "structure": {"cell": {"a": 5.605, "c": 14.448}, "sites": [["Ca", "3a", 0, 0, 0], ["Bi", "3a", 0, 0, 0.4902], ["Sc", "3a", 0, 0, 0.2765], ["Sc", "3a", 0, 0, 0.7768], ["O", "9b", 0.017, 0.3915, 0.5414], ["O", "9b", 0.0265, 0.6162, 0.0457]], "relaxed_in": "r²SCAN", "starting_structure": "a calculated one from the Alexandria database"}, "ground_state": {"method": "r²SCAN", "program": "dft", "energy_above_hull_meV_per_atom": 76, "magnetic_order": "antiferromagnetic", "kind_of_order_is_decided_in_this_method": false}, "notes_on_the_results": {"notes": ["By Löwdin's projections, Bi's p orbital along the axis of Vzz holds 0.57 electrons, and the two across it 0.55 each on average. These counts move charge from anions to cations, so they compare only between sites with like neighbours, and to about 0.03 electron. In our tests an imbalance of under 0.2 electron followed the gradient poorly.", "The remaining notes are on the crystal's structure and ground state.", "The magnetic order is undecided, since the lowest states are too close to rank with confidence.", "The gap depends on the order: in r²SCAN and on the same k-points, another state, with a net moment of 1.0 μB per formula unit, has a gap that is 0.30 eV narrower.", "Where a spin is spread over several atoms, as here, the gap in r²SCAN was typically about half of HSE06's in our tests.", "By the formula's charges, its Bi has a partly filled s shell, so in the real crystal those ions may split into two valences, and have no moments. In our tests the lowest forms of BaBiO₃, SrBiO₃ and BiO₂ had two Bi sites and no moments."]}, "run_times": {"this_property": ["r²SCAN single point with electric field gradients (20 atoms, 196 k-points, spin-polarised, 800 eV cutoff): 78 s on 16 vCPUs (AMD EPYC).", "r²SCAN single point (20 atoms, 196 k-points, spin-polarised): 46 s on 16 vCPUs (AMD EPYC).", "Together these used 33 vCPU-minutes."]}}